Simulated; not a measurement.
{"formula": "Bi2MgSnO6", "space_group": "P2_1/c", "property": "refractive index and optical absorption", "method": {"name": "r²SCAN with spin–orbit coupling, by independent particles, with the shift that would give HSE06's gap without the coupling, and without excitons, local fields or phonons", "program": "dft", "known_error": "In our tests it missed 15 measured gaps of compounds of Tl, Pb or Bi by 0.4 eV on average, mostly too low, and eight refractive indices were 4% too high."}, "notes": ["Each transition is smeared by 0.1 eV, which limits how well an onset is placed.", "The remaining notes are on the crystal's structure and ground state.", "With spin–orbit coupling a gap in r²SCAN is usually too narrow, so it needn't be nearer the real one than the gap without."], "values": {"refractive_index_at_long_wavelengths": 2.38, "electronic_permittivity": 5.66, "refractive_index_at_589_nm": 2.5, "refractive_index_at_589_nm_by_polarisation": {"along b": 2.46, "nearly perpendicular to the ab plane": 2.52, "at 4° from a": 2.53}, "birefringence_at_long_wavelengths": 0.062, "birefringence_at_589_nm": 0.07, "abbe_number": 14, "onset_of_direct_absorption_at_1_per_μm_eV": 3.64, "onset_above_band_gap_eV": 0.13, "onset_of_direct_absorption_at_10_per_μm_eV": 3.76, "direct_absorption_at_589_nm_per_μm": 0, "efficiency_of_an_ideal_solar_cell_0.5_μm_thick_by_direct_absorption_percent": 0.7}, "structure": {"cell": {"a": 5.509, "b": 5.831, "c": 9.649, "beta": 124.54}, "sites": [["Bi", "4e", 0.2411, 0.0447, 0.7501], ["Mg", "2a", 0, 0, 0], ["Sn", "2d", 0.5, 0, 0.5], ["O", "4e", 0.1373, 0.1877, 0.4504], ["O", "4e", 0.2681, 0.6962, 0.4483], ["O", "4e", 0.3621, 0.0341, 0.2512]], "relaxed_in": "r²SCAN", "starting_structure": "a calculated one from the Alexandria database"}, "ground_state": {"method": "r²SCAN", "program": "dft", "energy_above_hull_meV_per_atom": 41, "magnetic_order": "none"}, "notes_on_the_results": {"notes": ["Every transition is moved up by 0.65 eV, which without the coupling would make the least direct gap 4.17 eV, as in HSE06. The coupling narrows r²SCAN's least direct gap by 0.53 eV, to 2.99 eV, which the shift makes 3.64 eV. It narrows r²SCAN's band gap by 0.53 eV, and the same change turns the 4.04 eV in HSE06 into 3.51 eV.", "The polarisations' onsets lie close together: their spread, from where one reaches 1 per μm to where all do, is 0.03 eV.", "Up to 11 eV, the mean ε₂, smoothed by 0.1 eV, has peaks of 6.1 at 4.1 eV, 7.7 at 5.6 eV and 6.5 at 7.3 eV.", "Without the coupling, by the same functional and shift, absorption would reach 1 per μm at 4.18 eV, which is 0.14 eV above its band gap of 4.04 eV; the spread between polarisations would be 0.12 eV; the index at 589 nm would be 2.40; the Abbe number would be 20.0; a film's efficiency would be 0.0%.", "The remaining notes are on the crystal's structure and ground state.", "Without spin–orbit coupling, a wide gap in r²SCAN of an oxide of Bi is typically within about 10% of the measured edge of absorption."]}, "run_times": {"this_property": ["r²SCAN single point (20 atoms, 36 k-points): 8 s on 4 vCPUs (AMD EPYC).", "HSE06 single point with band energies (20 atoms, 24 k-points, bands at 7 k-points): 20 s on 16 vCPUs (AMD EPYC).", "r²SCAN+SOC single point with band energies (20 atoms, 36 k-points, with a search for the band edges over many further k-points): 14 s on 16 vCPUs (AMD EPYC).", "r²SCAN+SOC single point with independent-particle optics (20 atoms, 54 k-points, 1,458-point k-mesh for the optics, 294 bands): 16 min on 16 vCPUs (AMD EPYC).", "r²SCAN single point with independent-particle optics (20 atoms, 54 k-points, 1,458-point k-mesh for the optics, 147 bands): 78 s on 16 vCPUs (AMD EPYC).", "r²SCAN single point with independent-particle optics (20 atoms, 72 k-points, 36-point k-mesh for the optics, 147 bands, k·p interpolation between the k-points): 56 s on 4 vCPUs (AMD EPYC).", "Together these used 4.9 vCPU-hours."]}}